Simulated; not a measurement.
{"formula": "InP", "space_group": "F-43m", "property": "the elastic constants, and the bulk, shear and Young's moduli", "method": {"name": "small strains, starting from the crystal as relaxed in rev-vdW-DF2", "program": "VASP 6.6.1", "run_in": "rev-vdW-DF2", "as_run": ["VASP strained the relaxed crystal, in rev-vdW-DF2."], "in_general": "The cell is strained slightly along each independent direction, its atoms are relaxed, and the elastic constants are read from the stresses, in the ground state's own method and magnetic order. The moduli are Hill's means for a dense polycrystal at 0 K. They say how a perfect crystal gives at first, and nothing of when it yields or breaks. Our DFT code, VASP or ABINIT gives the forces and stresses, and our own scripts fit the constants to them. Outside our DFT code they also relax the atoms, and they correct VASP's stress for its cutoff."}, "notes": ["VASP strained the relaxed crystal, in rev-vdW-DF2."], "values": {"bulk_modulus_in_GPa": 62, "shear_modulus_in_GPa": 31, "Young's_modulus_in_GPa": 79}, "structure": {"cell": {"a": 5.926}, "sites": [["In", "4a", 0, 0, 0], ["P", "4c", 0.25, 0.25, 0.25]], "relaxed_in": "rev-vdW-DF2", "starting_structure": "a measured one from the Crystallography Open Database"}, "notes_on_the_results": {"notes": ["Elastic constants in GPa (atoms relaxed under strains of about 1%): C₁₁ = 88.1, C₁₂ = 48.6, C₄₄ = 40.9.", "A polycrystal, by Hill's mean: bulk modulus 61.8 GPa, shear modulus 30.5 GPa, Young's modulus 78.6 GPa, Poisson's ratio 0.29."]}, "run_times": {"this_calculation": ["The learned potential PET-OMat, finite-difference Hessian to precondition DFT's relaxation, 2 runs (2 atoms): 10 s each on 4 vCPUs (AMD EPYC).", "VASP, rev-vdW-DF2 relaxation in a fixed cell for the elastic constants, 2 runs (2 atoms, 20×20×20 k-mesh, 2 steps): 2.0 to 3.4 min each on 16 vCPUs (AMD EPYC).", "Together these used 88 vCPU-minutes."]}}